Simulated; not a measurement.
{"formula": "Cr2Pd4Pt3", "space_group": "C2/m", "property": "Bader charges", "method": {"name": "r²SCAN, with Bader's analysis of the density", "program": "our DFT code", "known_error": "In our tests on over 100 crystals, our DFT code's and VASP's mean charges of an element differed by 0.01 e in the median, and by about 0.3 e at most, in perchlorates, where our DFT code's match a calculation with all the electrons."}, "notes": ["Sites are numbered by element in the order of the structure's list, and are given only where an element's atoms differ by 0.05 e or more.", "A Bader charge is not an oxidation state: in a salt it's usually smaller, and in an alloy it also counts how the atoms share the space.", "Our own script averages the atoms' charges, and gives any maximum of the density on a bond between two like atoms of a non-metal or metalloid to those atoms.", "Electrons between the atoms, as in an electride, count as an atom's unless the density has a maximum there.", "The values leave out spin–orbit coupling.", "The remaining notes are on the crystal's structure and ground state.", "r²SCAN puts the magnetic metals Cr, Fe and Co too low in energy beside many of their compounds, so one that has been made can seem unstable, most of all where that element is among its competing phases.", "r²SCAN can give a metal moments that are too large, or that the real one lacks, and can choose the wrong order."], "structure": {"cell": {"a": 8.753, "b": 3.903, "c": 8.236, "beta": 108.85}, "sites": [["Cr", "4i", 0.3339, 0, 0.7763], ["Pd", "4i", 0.0036, 0, 0.669], ["Pd", "4i", 0.3329, 0, 0.1082], ["Pt", "2a", 0, 0, 0], ["Pt", "4i", 0.3308, 0, 0.4445]], "relaxed_in": "r²SCAN", "starting_structure": "a calculated one from the Alexandria database"}, "values": {"mean_charges_e": {"Cr": 1.1, "Pd": -0.18, "Pt": -0.5}, "charges_of_unlike_sites_e": {"Pd1": -0.13, "Pd2": -0.23, "Pt1": -0.61, "Pt2": -0.44}, "mean_basin_volumes_Å3": {"Cr": 10.1, "Pd": 15.1, "Pt": 17.5}}, "ground_state": {"method": "r²SCAN", "program": "our DFT code", "energy_above_hull_meV_per_atom": 49, "magnetic_order": "antiferromagnetic"}, "run_times": {"this_property": ["Our DFT code, r²SCAN single point with Bader charges (18 atoms, 336 k-points, spin-polarised): 63 s on 16 vCPUs (AMD EPYC)."]}}